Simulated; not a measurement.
{"series": "Reduction of V(V) with 1 × L, at a net charge of −1, to V(IV), with a proton for each electron", "what_changes": "the ligand L", "about": "These values are gathered from the members' own records, and the series may have further members that aren't given here. A pair of members is compared in the methods that have both. The methods disagree on it if two put it in opposite orders, each by more than any stated margin, and it's otherwise too close to tell if one is within that margin. Signs are counted likewise. A percentage is null where the mean size is within the margin. Agreement between methods doesn't show that they're right.", "quantities": [{"quantity": "standard potential against the hydrogen electrode, in V, with 12 outer waters", "methods_and_checks": ["Single points in def2-TZVPD and SMD water, with any CCSD(T) in a local approximation (DLPNO) and near its basis limit, on B3LYP-D4's structures and vibrations of the lowest forms that a learned potential proposed, at 25 °C. Any CCSD(T) has ωB97M-V's outer waters. All methods share their arrangements, which scatter by about 6 kJ/mol a solute, so small differences between members may be chance. Against 76 potentials that were measured, or follow from measured constants, ωB97M-V's values with 12 outer waters were 0.20 V off on average (34% of their mean size), with a mean error of +0.12. The other methods' average misses were: PBE0-D3(BJ) 0.19, r²SCAN-D4 0.31, CCSD(T) 0.08 (on 12). Between like-charged cases that differ only in the ion or the ligand, the 104 changes were off by 35% of their measured mean size, and 96% of the 83 of 0.2 V or more had the right sign. Within one oxidation state, the 46 changes were off by 14% of their measured mean size, and 100% of the 35 of 0.2 V or more had the right sign. The check of ωB97M-V, whose marks were 0.3 V, 50% and 85%, was passed."], "members": [{"member": "chloride", "note": "[VO₂Cl(OH)]⁻ + H₂O + H⁺ + e⁻ ⇌ [VOCl(OH)₂(H₂O)]⁻.", "ωB97M-V": 0.89, "PBE0-D3(BJ)": 0.62, "r²SCAN-D4": 0.14}, {"member": "fluoride", "note": "[VO₂F(OH)]⁻ + H₂O + H⁺ + e⁻ ⇌ [VOF(OH)₂(H₂O)]⁻.", "ωB97M-V": 0.81, "PBE0-D3(BJ)": 0.57, "r²SCAN-D4": 0.12}], "agreement": {"margin": 0.05, "all methods": {"on_each_member's_sign": {"agree": 2, "disagree": 0}, "on_each_pair's_order": {"agree": 0, "disagree": 0, "too_close_to_tell": 1}}, "PBE0-D3(BJ) against ωB97M-V": {"on_each_member's_sign": {"agree": 2, "disagree": 0}, "on_each_pair's_order": {"agree": 0, "disagree": 0, "too_close_to_tell": 1}, "mean_difference": -0.255, "mean_absolute_difference_as_percent_of_the_mean_size": 30.0, "mean_absolute_difference_in_changes_between_members_as_percent_of_their_mean_size": 37.5}, "r²SCAN-D4 against ωB97M-V": {"on_each_member's_sign": {"agree": 2, "disagree": 0}, "on_each_pair's_order": {"agree": 0, "disagree": 0, "too_close_to_tell": 1}, "mean_difference": -0.72, "mean_absolute_difference_as_percent_of_the_mean_size": 84.7, "mean_absolute_difference_in_changes_between_members_as_percent_of_their_mean_size": 75.0}}}, {"quantity": "standard potential against the hydrogen electrode, in V, with no outer waters", "methods_and_checks": ["Single points in def2-TZVPD and SMD water, with any CCSD(T) in a local approximation (DLPNO) and near its basis limit, on B3LYP-D4's structures and vibrations of the lowest forms that a learned potential proposed, at 25 °C. Each species' form was chosen by ωB97M-V, allowing for outer waters, and so needn't be its lowest without them, or in another method. Against 76 potentials that were measured, or follow from measured constants, ωB97M-V's values with no outer waters were 0.47 V off on average (83% of their mean size), with a mean error of +0.43. The other methods' average misses were: PBE0-D3(BJ) 0.36, r²SCAN-D4 0.27, LC-ωPBE-D3(BJ) 0.44, CCSD(T) 0.29 (on 12). Between like-charged cases that differ only in the ion or the ligand, the 104 changes were off by 29% of their measured mean size, and 99% of the 83 of 0.2 V or more had the right sign. Within one oxidation state, the 46 changes were off by 18% of their measured mean size, and 100% of the 35 of 0.2 V or more had the right sign. The check of ωB97M-V, whose marks were 0.3 V, 50% and 85%, was missed."], "members": [{"member": "chloride", "note": "[VO₂Cl(OH)]⁻ + H₂O + H⁺ + e⁻ ⇌ [VOCl(OH)₂(H₂O)]⁻.", "ωB97M-V": 0.58, "PBE0-D3(BJ)": 0.38, "r²SCAN-D4": -0.09, "LC-ωPBE-D3(BJ)": 0.53}, {"member": "fluoride", "note": "[VO₂F(OH)]⁻ + H₂O + H⁺ + e⁻ ⇌ [VOF(OH)₂(H₂O)]⁻.", "ωB97M-V": 0.45, "PBE0-D3(BJ)": 0.24, "r²SCAN-D4": -0.22, "LC-ωPBE-D3(BJ)": 0.38}], "agreement": {"margin": 0.05, "all methods": {"on_each_member's_sign": {"agree": 0, "disagree": 2}, "on_each_pair's_order": {"agree": 1, "disagree": 0}}, "PBE0-D3(BJ) against ωB97M-V": {"on_each_member's_sign": {"agree": 2, "disagree": 0}, "on_each_pair's_order": {"agree": 1, "disagree": 0}, "mean_difference": -0.205, "mean_absolute_difference_as_percent_of_the_mean_size": 39.8, "mean_absolute_difference_in_changes_between_members_as_percent_of_their_mean_size": 7.7}, "r²SCAN-D4 against ωB97M-V": {"on_each_member's_sign": {"agree": 0, "disagree": 2}, "on_each_pair's_order": {"agree": 1, "disagree": 0}, "mean_difference": -0.67, "mean_absolute_difference_as_percent_of_the_mean_size": 130.1, "mean_absolute_difference_in_changes_between_members_as_percent_of_their_mean_size": 0.0}, "LC-ωPBE-D3(BJ) against ωB97M-V": {"on_each_member's_sign": {"agree": 2, "disagree": 0}, "on_each_pair's_order": {"agree": 1, "disagree": 0}, "mean_difference": -0.06, "mean_absolute_difference_as_percent_of_the_mean_size": 11.7, "mean_absolute_difference_in_changes_between_members_as_percent_of_their_mean_size": 15.4}}}]}